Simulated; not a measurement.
{"formula": "Cr5As", "space_group": "C2/m", "property": "Bader charges", "method": {"name": "r²SCAN, with Bader's analysis of the density", "program": "our DFT code", "known_error": "In our tests on over 100 crystals, our DFT code's and VASP's mean charges of an element differed by 0.01 e in the median, and by about 0.3 e at most, in perchlorates, where our DFT code's match a calculation with all the electrons."}, "notes": ["Sites are numbered by element in the order of the structure's list, and are given only where an element's atoms differ by 0.05 e or more.", "A Bader charge is not an oxidation state: in a salt it's usually smaller, and in an alloy it also counts how the atoms share the space.", "Our own script averages the atoms' charges, and gives any maximum of the density on a bond between two like atoms of a non-metal or metalloid to those atoms.", "Electrons between the atoms, as in an electride, count as an atom's unless the density has a maximum there.", "The remaining notes are on the crystal's structure and ground state.", "r²SCAN puts the magnetic metals Cr, Fe and Co too low in energy beside many of their compounds, so one that has been made can seem unstable, most of all where that element is among its competing phases.", "r²SCAN can give a metal moments that are too large, or that the real one lacks, and can choose the wrong order.", "r²SCAN's large moments on Cr made several metals' volumes over 5% too large in our tests."], "structure": {"cell": {"a": 9.205, "b": 3.349, "c": 5.793, "beta": 108.48}, "sites": [["Cr", "2a", 0, 0, 0], ["Cr", "4i", 0.3317, 0, 0.666], ["Cr", "4i", 0.3323, 0, 0.1657], ["As", "2c", 0, 0, 0.5]], "relaxed_in": "r²SCAN", "starting_structure": "a calculated one from the Alexandria database"}, "values": {"mean_charges_e": {"Cr": 0.23, "As": -1.16}, "charges_of_unlike_sites_e": {"Cr1": 0.2, "Cr2": 0.28, "Cr3": 0.2}, "mean_basin_volumes_Å3": {"Cr": 13.1, "As": 19.3}}, "ground_state": {"method": "r²SCAN", "program": "our DFT code", "energy_above_hull_meV_per_atom": 170, "magnetic_order": "antiferromagnetic"}, "run_times": {"this_property": ["Our DFT code, r²SCAN single point with Bader charges (12 atoms, 480 k-points, spin-polarised): 95 s on 16 vCPUs (Intel Xeon)."]}}